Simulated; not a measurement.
{"material": "amorphous Ge₅Te₈₁Se₁₄", "family": "infrared chalcogenide glasses", "design": {"base": "Te", "second": "Se", "second_percent": 14, "third": "Ge", "third_percent": 5, "fourth": null, "fourth_percent": 0}, "nominal_atomic_percent": {"Ge": 5.0, "Se": 14.0, "Te": 81.0}, "method": "One cell of this glass. A learned potential (a NEP) made a melt of about 100 atoms at 1400 K. The DFT code then cooled it on r²SCAN+rVV10's own forces, from 1200 to 300 K at 14 K/ps under 0.3 GPa, at Γ, with large-core PAW datasets, a cutoff of 300 eV, a smearing of 0.15 eV, steps of 10 fs and a loose convergence of the electrons. It then relaxed the atoms and the volume at 0 K, with its usual datasets. One cell's values scatter about the glass's. The load was chosen to bring six trial glasses near their measured densities when a learned potential cooled them. So fast a quench leaves more disorder than a real glass has, and the composition may really crystallise or unmix. The DFT code calculated the cells in r²SCAN+rVV10 at Γ, without spin. A cell counts as relaxed if no force is over 0.15 eV/Å. A learned potential proposes how the ions follow a strain or a field, and directions in which it slides are pinned. That can leave one cell's modulus a fifth too high. The moduli are Voigt's averages, an upper bound. Neighbours are counted within 0.4 Å of the sum of their covalent radii but not across four-membered rings, and their means are over the atoms. The mean bond length averages each kind of bond's median. The formation energy is from the elements' crystals, in the same build and at the same cutoff but on their own k-meshes, with no correction. The electrons' responses are plain r²SCAN's. ε∞ and the Born charges are by perturbation theory, on a shifted 2×2×2 mesh. The spectrum is the DFT code's, of independent electrons on a 2×2×2 mesh, with the empty bands raised by HSE06's shift. Tauc's line is fitted where α is 100,000 to 400,000 per cm. The index is at 1550 nm, from that spectrum alone. The index leaves out the defects' absorption, below the Tauc gap or under 0.25 eV in r²SCAN. From that cut up to the foot of the range of Tauc's fit, or to 0.2 eV above the cut if that is higher, ε₂ is capped by a curve of Tauc's form, (1 − cut/E)², which is scaled to meet the spectrum there, so that ε₂ falls to zero with no step. That shape is a choice. The cut, and the share of ε₂ that the cap keeps, are the whole glass's. A nearly gapless cell's index can be a fifth from the others'. In plain r²SCAN this cell's gap is 0.33 eV at Γ, but 0.03 eV on the spectrum's mesh, so a gap at Γ overstates its band gap.", "check_against_measurements": "None of these values has been checked against measurements.", "atoms_in_the_cell": {"Ge": 5, "Se": 14, "Te": 81}, "density_g_per_cm3": 5.475, "youngs_modulus_gpa": null, "mean_coordination": 2.28, "mean_bond_length_angstrom": 2.747, "formation_energy_ev_per_atom": 0.082, "refractive_index": 4.673, "tauc_gap_ev": 0.581, "bulk_modulus_gpa": null, "shear_modulus_gpa": null, "hse06_gap_between_levels_at_gamma_ev": 0.448, "failures": ["It gave no response to a field. Its gap in r²SCAN is under 0.25 eV, at Γ or on a 2×2×2 mesh, which is too narrow for a response to a field."], "structure_relaxed_by_dft": {"cubic_cell_side_angstrom": 15.298, "positions_angstrom": {"Ge": [[12.858, 12.158, 12.373], [0.002, 10.923, 10.852], [2.46, 4.581, 2.201], [1.336, 11.734, 0.812], [7.754, 5.35, 11.48]], "Se": [[2.421, 6.51, 3.562], [0.549, 13.343, 14.525], [10.979, 11.755, 8.828], [14.325, 13.12, 10.752], [11.857, 10.647, 4.804], [4.292, 3.26, 2.904], [10.048, 0.396, 14.423], [7.192, 5.051, 13.754], [0.551, 10.008, 8.806], [13.572, 9.888, 12.137], [3.814, 5.266, 11.756], [4.657, 6.836, 15.056], [13.179, 3.435, 7.503], [7.772, 7.674, 10.752]], "Te": [[0.181, 3.385, 2.554], [13.707, 10.542, 6.599], [9.905, 8.896, 2.233], [0.066, 7.947, 1.842], [7.074, 0.793, 1.568], [9.785, 5.027, 14.354], [12.773, 5.834, 4.349], [15.297, 8.631, 5.426], [8.823, 12.831, 4.314], [3.463, 9.65, 7.174], [10.047, 5.748, 7.897], [0.581, 11.613, 3.338], [9.948, 13.978, 8.186], [9.109, 4.46, 1.887], [7.692, 1.465, 14.159], [6.893, 9.683, 14.696], [10.629, 0.389, 1.64], [6.811, 11.135, 12.307], [12.827, 11.617, 2.601], [11.636, 7.704, 8.928], [5.154, 10.02, 9.361], [2.69, 4.456, 9.432], [3.943, 3.102, 13.141], [14.347, 6.317, 6.661], [13.212, 13.191, 14.773], [9.081, 2.01, 11.08], [10.012, 12.526, 14.807], [3.468, 11.634, 3.912], [5.122, 8.4, 5.371], [9.357, 2.048, 7.907], [10.078, 9.653, 14.897], [9.381, 1.905, 5.02], [8.592, 6.072, 4.477], [15.119, 2.872, 10.46], [11.571, 3.043, 1.895], [12.386, 3.147, 4.98], [7.539, 11.546, 6.454], [4.556, 1.534, 10.838], [10.245, 4.583, 11.366], [6.604, 13.8, 13.276], [13.291, 14.591, 3.586], [12.833, 8.914, 1.129], [6.787, 3.68, 9.692], [0.75, 0.732, 8.935], [13.083, 4.896, 14.404], [0.866, 1.162, 1.091], [1.08, 9.279, 15.022], [3.682, 9.025, 11.507], [2.375, 15.066, 11.185], [0.862, 2.171, 13.776], [3.435, 14.307, 5.146], [1.808, 3.78, 6.467], [1.269, 7.01, 9.153], [7.878, 14.146, 10.133], [3.869, 12.887, 9.927], [3.97, 14.281, 13.918], [0.576, 7.176, 11.79], [2.209, 11.212, 12.304], [12.015, 1.22, 8.146], [9.499, 9.961, 7.449], [7.024, 9.243, 2.628], [4.172, 9.404, 0.281], [7.382, 12.136, 2.112], [5.175, 5.749, 8.424], [10.178, 8.036, 11.388], [5.671, 14.259, 8.345], [13.352, 5.952, 11.883], [12.683, 1.746, 11.313], [14.256, 14.688, 6.143], [10.276, 12.226, 12.007], [13.257, 2.079, 14.065], [6.037, 2.632, 5.994], [4.349, 1.293, 1.147], [2.537, 5.423, 15.01], [3.887, 5.695, 5.612], [3.841, 12.55, 1.182], [1.343, 13.33, 6.662], [3.594, 1.665, 7.008], [6.478, 6.257, 2.716], [7.082, 0.238, 4.874], [7.679, 7.136, 7.03]]}}, "notes_on_the_results": {"why_null": "Values of youngs_modulus_gpa, bulk_modulus_gpa and shear_modulus_gpa that aren't known to be sound are left out."}, "run_times": ["melt and quench on a learned NEP in LAMMPS, and an anneal on PET-MAD-S 1.6, of which only 4 hot melts are used here, 6 runs (100 atoms): 597 to 1,210 s each on 4 vCPUs (AMD EPYC, Intel Xeon).", "r²SCAN+rVV10 dynamics in the DFT code, for one of a quench's four stages, 16 runs (100 atoms): 183 to 304 s each on one H100.", "r²SCAN+rVV10 relaxation, 4 runs (100 atoms): 405 to 660 s each on 8 vCPUs (AMD EPYC, Intel Xeon).", "r²SCAN optical spectrum and HSE06 levels in the DFT code, 4 runs (100 atoms): 126 to 462 s each on 16 vCPUs (AMD EPYC, Intel Xeon).", "r²SCAN+rVV10 elastic constants in the DFT code, with the ions' moves proposed by the learned potential PET-MAD-S 1.6, 4 runs (100 atoms): 239 to 343 s each on 16 vCPUs (AMD EPYC).", "r²SCAN response to a field in the DFT code, 3 runs (100 atoms): 27 to 37 s each on one H100.", "r²SCAN+rVV10 force constants in the DFT code, along moves proposed by the learned potential PET-MAD-S 1.6, 3 runs (100 atoms): 155 to 374 s each on 16 vCPUs (AMD EPYC, Intel Xeon)."]}